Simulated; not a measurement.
{"formula": "Zr3Ag2In4", "space_group": "C2/m", "property": "relaxed structure and formation energy", "method": {"name": "r²SCAN", "program": "dft", "known_error": "On alloys and other crystals with few anions or none in our tests, it missed measured formation enthalpies by 0.05 eV per atom and volumes by 1.5% on average. Its competing phases and elements may have used any of our builds. Put on one zero, their energies agreed within 0.13 meV per atom in nine of ten, but about one magnetic run in fifty ended in another state."}, "notes": ["A learned potential took the relaxation's first steps, and DFT finished it. No distortion of lower symmetry was looked for, except any that an order of spins or orbitals brings, so the crystal may be unstable against one.", "The hull is built from a list of measured and predicted phases of these elements, in the same method. Most of those were relaxed by a learned potential and then loosely by DFT, which in a few left the potential's cell as it was.", "In our tests the cohesive energies of 22 transition metals missed by 0.4 eV per atom on average, and a compound carries its elements' errors in proportion.", "The states at the Fermi level are averaged over about 0.1 eV.", "A label such as Zr1 counts that element's sites, in the structure's order.", "The formation energy is relative to ω-Zr (lower in r²SCAN than its usual form), fcc Ag and tetragonal In.", "Our list of phases has no other structure of this formula, so none was compared."], "values": {"formation_energy_eV_per_atom": -0.271, "energy_above_hull_meV_per_atom": 63, "cohesive_energy_eV_per_atom": 3.87, "band_gap_eV": 0.0, "states_at_fermi_level_per_eV_per_atom": 0.41, "unenhanced_sommerfeld_coefficient_mJ_per_K2_per_mol_of_atoms": 0.97, "density_g_per_cm3": 8.3, "volume_Å3_per_atom": 21.09, "magnetic_order": "none", "dimensions_of_bonding": 3, "is_polar": false, "nearest_neighbours_Å": {"Ag–In": 2.7, "Zr–Ag": 3.12, "Zr–In": 3.12}, "neighbours": {"Zr1": "8 In (4 at 3.12, 2 at 3.19 and 2 at 3.28 Å), 4 Ag at 3.19 Å and 2 Zr at 3.24 Å", "Zr2": "4 Ag (1 at 3.12, 1 at 3.19 and 2 at 3.23 Å), 8 In at 3.14 to 3.23 Å and 2 Zr at 3.21 and 3.24 Å", "Ag": "5 In (3 at 2.70 to 2.71 and 2 at 3.15 to 3.16 Å) and 6 Zr (1 at 3.12, 3 at 3.19 and 2 at 3.23 Å)", "In1": "3 Ag (2 at 2.71 and 1 at 3.16 Å), 2 In at 2.84 and 3.38 Å and 6 Zr at 3.14 to 3.23 Å", "In2": "2 Ag at 2.70 and 3.15 Å, 3 In (2 at 2.83 and 1 at 3.38 Å) and 6 Zr at 3.12 to 3.28 Å"}, "lowest_mixture_of_other_formulas": [{"formula": "ZrIn", "space_group": "P4/mmm", "share_of_atoms": 0.444, "formation_energy_eV_per_atom": -0.434, "structure_is_from": "the Materials Project"}, {"formula": "ZrAgIn2", "space_group": "P4/mmm", "share_of_atoms": 0.444, "formation_energy_eV_per_atom": -0.317, "structure_is_from": "Alexandria"}, {"formula": "Ag", "share_of_atoms": 0.111}], "energy_above_that_mixture_meV_per_atom": 63}, "structure": {"cell": {"a": 10.476, "b": 4.756, "c": 8.839, "beta": 120.48}, "sites": [["Zr", "2a", 0, 0, 0], ["Zr", "4i", 0.3355, 0, 0.3318], ["Ag", "4i", 0.3922, 0, 0.7217], ["In", "4i", 0.0663, 0, 0.3942], ["In", "4i", 0.287, 0, 0.9444]], "relaxed_in": "r²SCAN", "before_relaxation": {"source": "a calculated one from the Alexandria database", "space_group": "C2/m", "cell": {"a": 10.536, "b": 4.799, "c": 8.914, "beta": 121.01}, "sites": [["Zr", "2a", 0, 0, 0], ["Zr", "4i", 0.3357, 0, 0.3316], ["Ag", "4i", 0.3919, 0, 0.7214], ["In", "4i", 0.0662, 0, 0.394], ["In", "4i", 0.2874, 0, 0.945]]}}, "notes_on_the_results": {"notes": ["No lower state came from starting with parallel or opposed spins."]}, "run_times": {"relaxation_and_ground_state": ["The learned potential PET-MAD, first guess at the structure, which DFT may not use (9 atoms): 14 s on 4 vCPUs (AMD EPYC).", "r²SCAN single point, 4 runs (9 atoms): from 14 s to 15 s (both of those: 192 k-points, light settings) on 4 vCPUs (AMD EPYC), summing to 59 s.", "r²SCAN single point, 9 runs: from 6 s (9 atoms, 192 k-points, spin-polarised, light settings) to 17 s (18 atoms, 96 k-points, spin-polarised, light settings) on 16 vCPUs (AMD EPYC), summing to 99 s.", "r²SCAN relaxation (9 atoms, 240 k-points, 5 steps): 10 s on 16 vCPUs (AMD EPYC).", "r²SCAN single point with band energies (9 atoms, 240 k-points, bands at 347 k-points): 13 s on 16 vCPUs (AMD EPYC).", "Together these used 37 vCPU-minutes."]}}